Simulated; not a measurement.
{"series": "Substitutes for As, and its vacancy, at the 90° Shockley partial (B core; double period) in BAs", "what_changes": "the defect", "about": "These values are gathered from the members' own records, and the series may have further members that aren't given here. A pair of members is compared in the methods that have both. The methods disagree on it if two put it in opposite orders, each by more than any stated margin, and it's otherwise too close to tell if one is within that margin. Signs are counted likewise. A percentage is null where the mean size is within the margin. Agreement between methods doesn't show that they're right.", "quantities": [{"quantity": "the binding energy at the best place found, with the Fermi level at mid-gap unless a note says otherwise, in eV (positive for attraction)", "methods_and_checks": ["Plane-wave PAW DFT, on periodic arrays of dislocations 1 to 4 nm apart. r²SCAN relaxed the structures, and the other methods are single points. This kind of calculation missed its small check against measurements. In Si, r²SCAN binds neutral O 44% and neutral B 90% more strongly than measured, and neutral Au 53% more weakly, though measurements average over sites. A weaker check of sites, mostly against images of nitride alloys, passed with 9 of 10: in eight cases in GaN, AlN and diamond (four from one experiment) r²SCAN puts the solute on the observed side of the core, as its size alone would, and in GaN it picks the dislocation that gathers more Al, but not the one that gathers more Mg. Binding energies in other hosts, and the charge levels, are unchecked."], "members": [{"member": "vacancy", "note": "Its charge is −1 at the core and −1 in the perfect crystal. In r²SCAN the clean cell would itself take up charge at that Fermi level, so the neutral line isn't the true reference there. Its record lists other doubts."}, {"member": "B", "note": "Its charge is 0 at the core and −2 in the perfect crystal. In r²SCAN the clean cell would itself take up charge at that Fermi level, so the neutral line isn't the true reference there. Its record lists other doubts.", "r²SCAN": -0.03, "HSE06": 0.16, "dielectric-dependent r²SCAN hybrid": 0.05}, {"member": "C", "note": "Its charge is −1 at the core and −1 in the perfect crystal. In r²SCAN the clean cell would itself take up charge at that Fermi level, so the neutral line isn't the true reference there. Its record lists other doubts.", "HSE06": 0.4}, {"member": "N", "note": "In r²SCAN the clean cell would itself take up charge at that Fermi level, so the neutral line isn't the true reference there.", "dielectric-dependent r²SCAN hybrid": 1.02}, {"member": "O", "note": "Its charge is +1 at the core and 0 in the perfect crystal. In r²SCAN the clean cell would itself take up charge at that Fermi level, so the neutral line isn't the true reference there. Its record lists other doubts.", "r²SCAN": 1.88, "HSE06": 2.16, "dielectric-dependent r²SCAN hybrid": 2.02}, {"member": "Si", "note": "Its charge is −1 at the core and −1 in the perfect crystal. In r²SCAN the clean cell would itself take up charge at that Fermi level, so the neutral line isn't the true reference there. Its record lists other doubts."}, {"member": "P", "note": "In r²SCAN the clean cell would itself take up charge at that Fermi level, so the neutral line isn't the true reference there.", "r²SCAN": 0.21, "HSE06": 0.21, "dielectric-dependent r²SCAN hybrid": 0.21}, {"member": "S", "note": "Its charge is +1 at the core and +1 in the perfect crystal. In r²SCAN the clean cell would itself take up charge at that Fermi level, so the neutral line isn't the true reference there. Its record lists other doubts.", "dielectric-dependent r²SCAN hybrid": 1.0}, {"member": "Ga", "note": "Its charge is 0 at the core and −1 in the perfect crystal. The guest has left its site and is bonded to As, as when it changes places with a neighbour, both at the core and in the perfect crystal. In r²SCAN the clean cell would itself take up charge at that Fermi level, so the neutral line isn't the true reference there. Its record lists other doubts.", "r²SCAN": 0.62, "HSE06": 0.74, "dielectric-dependent r²SCAN hybrid": 0.63}, {"member": "Ge", "note": "Its charge is −1 at the core and −1 in the perfect crystal. In r²SCAN the clean cell would itself take up charge at that Fermi level, so the neutral line isn't the true reference there. Its record lists other doubts.", "r²SCAN": -0.1, "HSE06": -0.1}, {"member": "Se", "note": "Its charge is +1 at the core and +1 in the perfect crystal. In r²SCAN the clean cell would itself take up charge at that Fermi level, so the neutral line isn't the true reference there. Its record lists other doubts."}, {"member": "In", "note": "Its charge is 0 at the core and −1 in the perfect crystal. The guest has left its site and is bonded to As, as when it changes places with a neighbour, both at the core and in the perfect crystal. In r²SCAN the clean cell would itself take up charge at that Fermi level, so the neutral line isn't the true reference there.", "r²SCAN": 1.31, "HSE06": 1.43, "dielectric-dependent r²SCAN hybrid": 1.35}, {"member": "Sb", "note": "In r²SCAN the clean cell would itself take up charge at that Fermi level, so the neutral line isn't the true reference there.", "r²SCAN": 0.63, "HSE06": 0.63, "dielectric-dependent r²SCAN hybrid": 0.64}, {"member": "Te", "note": "Its charge is +1 at the core and +1 in the perfect crystal. In r²SCAN the clean cell would itself take up charge at that Fermi level, so the neutral line isn't the true reference there. Its record lists other doubts."}, {"member": "Bi", "note": "In r²SCAN the clean cell would itself take up charge at that Fermi level, so the neutral line isn't the true reference there.", "r²SCAN": 0.91, "HSE06": 0.9}]}]}